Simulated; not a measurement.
{"formula": "MgNi4P2", "space_group": "P4_2/mnm", "property": "optical response and colour of a metal", "method": {"name": "r²SCAN", "program": "dft", "known_error": "In our tests on 21 metals, its reflectance near 633 nm missed the measured one by 4 percentage points in the median, but by 19 to 28 in copper, TiN and AuAl₂, and in an earlier test by 38 in VN."}, "notes": ["The spectrum is that of independent particles, without local fields or spin–orbit coupling. The free electrons' damping isn't calculated, but taken as 0.1 eV. The transitions between bands are smeared by 0.1 eV, and their lifetimes, which would smooth peaks and dips, are left out.", "A reflectance is a flat surface's at normal incidence, and the colour is that of its mirror reflection in daylight. They and ε are means over polarisations. The film is free-standing and has that mean ε, and the sunlight is AM1.5G. The sphere is far smaller than the wavelength, and a value for a range is a mean over photon energy. The dip is the lowest clear local minimum from 390 to 750 nm, and its place is only rough.", "The lowest plasmon is taken as the first energy at which ε₁ rises through zero with an ε₂ under 2, or under 5 if that zero is sharp. The strongest peak of energy loss can lie far higher. Over 8 eV ε₁ often grazes zero, so the plasmon can be many eV wide, and another zero could have counted. Its energy hasn't been tested against measurement."], "values": {"unscreened_plasma_energy_of_free_electrons_eV": 3.7, "least_unscreened_plasma_energy_over_polarisations_eV": 3.34, "polarisation_of_plasmon_and_onset": "along c", "lowest_plasmon_eV": 20.07, "interband_onset_eV": null, "reflectance_percent": {"450 nm": 41, "550 nm": 54, "633 nm": 58, "650 nm": 59}, "permittivity_at_633_nm": {"ε1": -6.0, "ε2": 15}, "dip_in_reflectance": {"wavelength_nm": 430, "reflectance_percent": 40}, "interband_ε2": {"0.5 eV": 91, "0.75 eV": 68, "1 eV": 42, "1.25 eV": 38, "1.5 eV": 24, "2 eV": 15, "3 eV": 10, "5 eV": 5.9}, "plasmonic_quality_−ε1/ε2_at_633_nm": 0.39, "colour_CIELAB": {"L*": 78, "a*": 0, "b*": 12, "C*": 12}, "sunlight_absorbed_by_an_opaque_piece_percent": 39, "daylight_through_a_10_nm_film_percent": 33, "width_of_hyperbolic_range_eV": 0.0, "absorption_of_a_small_sphere_in_water_um2_per_um3": {"400 to 700 nm": 22, "700 to 1350 nm": 4.7}, "mean_interband_ε2_from_800_to_2500_nm": 52}, "structure": {"cell": {"a": 6.974, "c": 3.462}, "sites": [["Mg", "2a", 0, 0, 0], ["Ni", "8i", 0.1764, 0.5724, 0], ["P", "4f", 0.2692, 0.2692, 0]], "relaxed_in": "r²SCAN", "starting_structure": "a calculated one, made by putting other elements into a structure from the Materials Project or the Crystallography Open Database and relaxing it with the learned potential PET-OMat"}, "ground_state": {"method": "r²SCAN", "program": "dft", "energy_above_hull_meV_per_atom": 0, "magnetic_order": "none"}, "notes_on_the_results": {"notes": ["The free electrons' plasma energy is 3.70 eV (3.3 across c and 4.3 along c). The plasmon is given for light polarised along c, where the crystal conducts best. That polarisation's ε₁ first rises through zero at 1.02 eV, but with an ε₂ of 41 that is too damped to count as a plasmon. The lowest zero that is sharp, or has little loss, is the plasmon at 20.07 eV.", "Up to 8 eV, the mean ε₂ of the transitions between bands has a local peak of 98 at 0.6 eV. For light polarised along c, the ε₂ of the transitions between bands is already over 1 at 0.3 eV, the lowest energy that is looked at, so no onset is given. A clear window, in which it stays under 1 just above the plasmon, is looked for only where the plasmon lies under 5 eV.", "Between 0.5 and 5 eV, a small sphere of it in water absorbs with its most prominent peak at 4.40 eV, where its cross-section for each volume is 69 μm² per μm³ and ε is −1.2 + 5.6i for the polarisation that absorbs most. The sphere's plasmon needs ε₁ near −3.5 and a small ε₂.", "From 7.37 eV to 7.79 eV, ε₁ is negative for one polarisation and positive for another, and that is the widest of several such stretches. But to count as hyperbolic it has to be larger in size than ε₂ in both, and no such range is 0.05 eV wide. Within that stretch it comes nearest at 7.56 eV, where ε is 1.5 + 6.2i across c and −0.36 + 6.0i along c."]}, "run_times": {"this_property": ["r²SCAN single point with independent-particle optics (14 atoms, 350 k-points, 175-point k-mesh for the optics, 189 bands, k·p interpolation between the k-points): 1.9 min on 4 vCPUs (AMD EPYC)."]}}